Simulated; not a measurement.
{"formula": "Li4Be3(PO4)3Cl", "space_group": "P-43n", "property": "Bader charges", "method": {"name": "r²SCAN, with Bader's analysis of the density", "program": "our DFT code", "known_error": "In our tests on over 100 crystals, our DFT code's and VASP's mean charges of an element differed by 0.01 e in the median, and by about 0.3 e at most, in perchlorates, where our DFT code's match a calculation with all the electrons."}, "notes": ["A Bader charge is not an oxidation state: in a salt it's usually smaller, and in an alloy it also counts how the atoms share the space.", "Our own script averages the atoms' charges, and gives any maximum of the density on a bond between two like atoms of a non-metal or metalloid to those atoms.", "The remaining notes are on the crystal's structure and ground state.", "The gap in r²SCAN is typically 20 to 30% too narrow, by our tests."], "structure": {"cell": {"a": 8.013}, "sites": [["Li", "8e", 0.1745, 0.1745, 0.1745], ["Be", "6c", 0.25, 0.5, 0], ["P", "6d", 0.25, 0, 0.5], ["O", "24i", 0.085, 0.3649, 0.6434], ["Cl", "2a", 0, 0, 0]], "relaxed_in": "r²SCAN", "starting_structure": "a measured one from the Crystallography Open Database"}, "values": {"mean_charges_e": {"Li": 0.91, "Be": 1.77, "P": 3.9, "O": -1.65, "Cl": -0.89}, "mean_basin_volumes_Å3": {"Li": 3.3, "Be": 1.3, "P": 2.7, "O": 16.0, "Cl": 39.7}}, "ground_state": {"method": "r²SCAN", "program": "our DFT code", "energy_above_hull_meV_per_atom": 0, "magnetic_order": "none"}, "run_times": {"this_property": ["Our DFT code, r²SCAN single point with Bader charges (46 atoms, 5×5×5 k-mesh): 31 s on 16 vCPUs (AMD EPYC)."]}}